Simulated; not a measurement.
{"formula": "Lu2O2Se", "space_group": "P-3m1", "property": "orbital make-up of the electronic states", "method": {"name": "r²SCAN, with Löwdin's projections of the states", "program": "our DFT code", "known_error": "In our tests on 61 crystals, our DFT code and VASP agreed within 0.05 eV on a centre and 1 point on a share nine times in ten, but another choice of orbitals often changes a share by 10 to 60% of itself, and typically moves a centre by 0.1 eV, or by 0.3 for an early metal's d and 0.7 for a metal's p."}, "notes": ["Our DFT code projects the states on free atoms' orbitals, made orthogonal by Löwdin's method, and our own script averages over energy, so counts and shares are approximate.", "A shell's centre is the mean energy of the middle 80% of its filled states, over all its element's atoms, and its marks are the means around their 10% and 90% points. Its count includes its share of the bonds, so a formally empty shell has one too.", "What a shell has below the lowest energy that is counted, as in the 2s bands of N, O and F, is left out, so its count can be short.", "Energies are from the valence-band top, and states are counted down to −12 eV. A shell may have gaps between its marks, so its centre is a mean and needn't be a level. Weight in a distant band can pull a mark far out, and the centre too.", "The shares of the highest filled and the lowest empty state are means over any states that are degenerate with them. Those within 0.3 eV can differ, since a flatter band nearby can outweigh that state.", "The rest of the states lies in shells that aren't named, such as most elements' outer s, or in no orbital, as between the atoms. At the lowest empty state it is so large that the named shells are a poor description. Most metals' empty p shells aren't projected on, so their neighbours' counts and shares take in part of that weight.", "The d shell of Lu is wide enough to take in part of the neighbours' states, so its weight in the filled states can be too high.", "r²SCAN puts Lu's filled 4f levels too high, so their centre is too shallow.", "These states are calculated without spin–orbit coupling, which would split Lu 4f and Se 4p.", "The remaining notes are on the crystal's structure and ground state.", "The gap in r²SCAN is typically 20 to 30% too narrow, by our tests."], "structure": {"cell": {"a": 3.742, "c": 6.68}, "sites": [["Lu", "2d", "1/3", "2/3", 0.2915], ["O", "2d", "1/3", "2/3", 0.6257], ["Se", "1a", 0, 0, 0]], "relaxed_in": "r²SCAN", "starting_structure": "a calculated one from the Materials Project"}, "values": {"filled_shells": {"Lu 5d": {"electrons_per_atom": 1.3, "centre_eV": -3.77, "lower_mark_eV": -5.2, "upper_mark_eV": -1.6}, "Lu 4f": {"electrons_per_atom": 14.0, "centre_eV": -3.75, "lower_mark_eV": -4.1, "upper_mark_eV": -3.4}, "O 2p": {"electrons_per_atom": 4.9, "centre_eV": -3.9, "lower_mark_eV": -5.2, "upper_mark_eV": -2.1}, "Se 4p": {"electrons_per_atom": 4.7, "centre_eV": -2.17, "lower_mark_eV": -4.2, "upper_mark_eV": -0.8}}, "shares_within_0.3_eV_of_the_valence_band_top_percent": {"Se 4p": 82, "Lu 5d": 8, "O 2p": 7, "Lu 4f": 2, "the rest": 1}, "shares_within_0.3_eV_of_the_conduction_band_bottom_percent": {"Lu 5d": 72, "O 2p": 8, "Se 4p": 1, "the rest": 20}, "shares_of_the_highest_filled_state_percent": {"Se 4p": 86, "O 2p": 8, "Lu 5d": 4, "Lu 4f": 2, "the rest": 1}, "shares_of_the_lowest_empty_state_percent": {"Lu 5d": 32, "O 2p": 3, "Lu 4f": 1, "the rest": 64}}, "ground_state": {"method": "r²SCAN", "program": "our DFT code", "energy_above_hull_meV_per_atom": 0, "magnetic_order": "none"}, "run_times": {"this_property": ["Our DFT code, r²SCAN single point with density of states (5 atoms, 256 k-points, 2,601-point k-mesh for the density of states): 43 s on 4 vCPUs (Intel Xeon)."]}}